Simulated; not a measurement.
{"formula": "Ge2Te3", "space_group": "R-3m", "property": "relaxed structure and formation energy", "method": {"name": "r²SCAN+rVV10", "program": "dft", "known_error": "On layered crystals in our tests, it missed measured formation enthalpies by 0.08 eV per atom and volumes by 1.9% on average. Its competing phases and elements may have used one too. Put on one zero, their energies agreed within 0.13 meV per atom in nine of ten, but about one magnetic run in fifty ended in another state."}, "notes": ["A learned potential took the relaxation's first steps, and DFT finished it. No distortion of lower symmetry was looked for, except any that an order of spins or orbitals brings, so the crystal may be unstable against one.", "The values with spin–orbit coupling rest on a further run, with no atom moved. All the others leave it out.", "The hull is built from a list of measured and predicted phases of these elements, in the same method. Most of those were relaxed by a learned potential and then loosely by DFT, which in a few left the potential's cell as it was.", "The states at the Fermi level are averaged over about 0.1 eV.", "A label such as Te1 counts that element's sites, in the structure's order.", "The formation energy is relative to diamond Ge and trigonal Te."], "caution": "Some of these results are doubtful; see the notes after them.", "values": {"formation_energy_eV_per_atom": -0.008, "energy_above_hull_meV_per_atom": 47, "cohesive_energy_eV_per_atom": 3.13, "band_gap_eV": 0.0, "states_at_fermi_level_per_eV_per_atom": 0.52, "unenhanced_sommerfeld_coefficient_mJ_per_K2_per_mol_of_atoms": 1.24, "density_g_per_cm3": 6.36, "volume_Å3_per_atom": 27.57, "magnetic_order": "none", "formation_energy_with_spin_orbit_eV_per_atom": -0.008, "band_gap_with_spin_orbit_eV": 0.0, "states_at_fermi_level_with_spin_orbit_per_eV_per_atom": 0.53, "dimensions_of_bonding": 2, "is_polar": false, "nearest_neighbours_Å": {"Ge–Te": 2.78}, "neighbours": {"Ge": "6 Te (3 at 2.78 and 3 at 2.96 Å) [GeTe₆ octahedron, angles 84 to 92°]", "Te1": "6 Ge at 2.96 Å", "Te2": "3 Ge at 2.78 Å"}, "shortest_distances_of_other_pairs_Å": {"Ge–Ge": 3.97}, "lowest_mixture_of_other_formulas": [{"formula": "GeTe", "space_group": "R-3m", "share_of_atoms": 0.8, "formation_energy_eV_per_atom": -0.069, "structure_is_from": "Alexandria"}, {"formula": "Te", "share_of_atoms": 0.2}], "energy_above_that_mixture_meV_per_atom": 47}, "structure": {"cell": {"a": 3.971, "c": 30.276}, "sites": [["Ge", "6c", 0, 0, 0.3952], ["Te", "3a", 0, 0, 0], ["Te", "6c", 0, 0, 0.2194]], "relaxed_in": "r²SCAN+rVV10", "before_relaxation": {"source": "a calculated one from the Alexandria database", "space_group": "R-3m", "cell": {"a": 4.002, "c": 31.448}, "sites": [["Ge", "6c", 0, 0, 0.394], ["Te", "3a", 0, 0, 0], ["Te", "6c", 0, 0, 0.2219]]}}, "notes_on_the_results": {"notes": ["Through its 6 Te, Ge shares edges with 9 Ge, and corners with 3 Ge (Ge–Te–Ge 180°).", "The strongest bonds, judged by their lengths, form layers, and the shortest contact between those is Te–Te at 3.93 Å.", "Another structure of this formula, one from Alexandria in space group P-31m, lies 28 meV per atom below the crystal. That structure has a formation energy of −0.035 eV per atom and 29.4 Å³ per atom, and is listed with 10 atoms in its primitive cell. On its own mesh of k-points, that structure's gap is zero in r²SCAN+rVV10.", "No moments survive from a start with parallel spins."]}, "run_times": {"relaxation_and_ground_state": ["The learned potential PET-MAD, first guess at the structure, which DFT may not use (5 atoms): 12 s on 4 vCPUs (Intel Xeon).", "r²SCAN+rVV10 single point, 3 runs (5 atoms): from 8 s (338 k-points, light settings) to 12 s (338 k-points, spin-polarised, light settings) on 4 vCPUs (AMD EPYC), summing to 29 s.", "r²SCAN+rVV10 relaxation, 3 runs (5 atoms): from 12 s (392 k-points, 8 steps) to 15 s (338 k-points, 15 steps) on 16 vCPUs (AMD EPYC), summing to 39 s.", "r²SCAN+rVV10 single point with band energies (5 atoms, 432 k-points, bands at 208 k-points): 9 s on 16 vCPUs (AMD EPYC).", "r²SCAN+rVV10 single point with density of states (5 atoms, 169 k-points, 1,352-point k-mesh for the density of states): 15 s on 4 vCPUs (AMD EPYC).", "r²SCAN+rVV10+SOC single point with density of states (5 atoms, 169 k-points, 1,352-point k-mesh for the density of states): 17 s on 16 vCPUs (AMD EPYC).", "Together these used 21 vCPU-minutes."]}}